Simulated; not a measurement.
{"formula": "MoTeS", "space_group": "R3m", "property": "Pockels effect", "method": {"name": "r²SCAN perturbation theory for χ⁽²⁾, the Raman tensors and the Born charges, and r²SCAN+rVV10 finite displacements for the vibrations at Γ, in a clamped cell at 0 K and at low optical frequency", "program": "The DFT code, with our own scripts for combining those by Veithen, Gonze and Ghosez's formula", "known_error": "In our tests on three crystals whose gaps in r²SCAN are under 1.5 eV, CdSe's r was 0.9 times the measured one, GaAs's 1.4 times, and CuCl's had the wrong sign."}, "notes": ["r is in Voigt's notation, with x along a and z along c. Symmetry gives the entries that aren't listed, and all change sign in the inverted crystal.", "Each largest value is over all polarisations of the light and directions of the field. The field's sense, which isn't given, is the one that makes r positive, and its parts' signs follow that.", "A field E changes the refractive index n by −n³rE/2.", "The values leave out spin–orbit coupling.", "The remaining notes are on the crystal's structure and ground state.", "Without spin–orbit coupling, a narrow gap in r²SCAN+rVV10 of a compound of Sb, Te, Hg or Tl can be too wide as well as too narrow."], "values": {"largest_r_pm_per_V": 7.41, "largest_n3r_pm_per_V": 159, "largest_n3r_over_the_permittivity_along_the_field_pm_per_V": 20.1, "of_the_largest_r": {"light_polarised": "along c", "field": "along c", "electrons_part_pm_per_V": 6.28, "ions_part_pm_per_V": 1.13, "clamped_permittivity_along_the_field": 7.9, "vibrations_that_give_most": [{"frequency_cm-1": 236, "part_pm_per_V": 1.19, "kinetic_energy": "50% on Te, 33% on Mo and 17% on S"}]}, "r_pm_per_V": {"r33": -7.41, "r13": -0.18, "r51": -0.1, "r22": 0.04}, "electrons_parts_pm_per_V": {"r33": -6.28, "r13": 0.04, "r51": 0.1, "r22": -0.08}, "ions_parts_pm_per_V": {"r33": -1.13, "r13": -0.22, "r51": -0.19, "r22": 0.13}, "refractive_indices_for_light_polarised": {"across c": 4.27, "along c": 2.777}}, "structure": {"cell": {"a": 3.355, "c": 19.643}, "sites": [["Mo", "3a", 0, 0, 0], ["Te", "3a", 0, 0, 0.4298], ["S", "3a", 0, 0, 0.2588]], "relaxed_in": "r²SCAN+rVV10", "starting_structure": "a calculated one from the Open Quantum Materials Database"}, "ground_state": {"method": "r²SCAN+rVV10", "program": "dft", "energy_above_hull_meV_per_atom": 56, "magnetic_order": "none"}, "notes_on_the_results": {"notes": ["The electrons' response keeps r²SCAN's own gap, which is about 0.8 eV on its k-mesh, though a mesh can miss the band edges. The cell is clamped, as above its acoustic resonances, so the part that a piezoelectric strain adds is left out.", "The product n³r is largest for about the same light and field as r.", "The ratio of n³r to the clamped permittivity along the field is largest for about the same light and field as r."]}, "run_times": {"this_property": ["r²SCAN DFPT Raman tensors and χ⁽²⁾ with their ground state (3 atoms, 7×7×7 k-mesh, 9×9×9 k-mesh for the density and further k-points of its own for the field's response): 2.2 min on 16 vCPUs (Intel Xeon).", "r²SCAN+rVV10 finite-difference Γ-point phonons with their ground state (3 atoms, 256 k-points): 42 s on 4 vCPUs (Intel Xeon).", "r²SCAN DFPT permittivity and Born charges with their ground state (3 atoms, 256 k-points, further k-points of its own for the field's response): 37 s on 4 vCPUs (Intel Xeon).", "Together these used 40 vCPU-minutes."]}}